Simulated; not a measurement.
{"material": "In(101) on YVO₄(100) (zircon structure)", "family": "metal films on oxides and halides", "design": {"metal": "In(101)", "substrate": "YVO4(100)"}, "interface": "In(101) on YVO₄(100) (zircon structure)", "metal_structure": "body-centred tetragonal", "model": "A clean film on a clean face, at 0 K. It is strained to a common cell with at least six of its atoms to a layer, and never to a smaller one or a multiple of that, even where the two lattices match, so it usually meets the face at many different sites. The work of adhesion is the work to part them, or twice the metal's surface energy if that is less. The contact angle follows from it by the Young–Dupré equation.", "method": "r²SCAN+rVV10 with PAW at 450 eV, in the DFT code. The learned potential PET-MAD searched for the face's reconstruction and the film's placing, and DFT relaxed the lowest that it found, with the ceramic's lower half held and the film's outer layers rigid. There is no dipole correction. Each material's crystal and surface energy, and an insulator's band edges, were calculated once beforehand, and aren't among this design's timed runs.", "check_against_measurements": {"summary": "The work of adhesion was compared with published wetting, mostly read at second hand (Harding 1970, Ogino 1973, Li 1992, Gladkikh 2015, and others). Nearly all is of liquid drops, whose works were divided by 0.78, the median ratio of the liquids' measured tensions to the calculated surface energies. On 46 pairs, changes were 0.73 J/m² off, against 0.84 for predicting none, but changes of substrate alone were no better than predicting none, and Fe, Co and Ni on silica came out about 1 J/m² too low. So the least change is supported only for a change of metal. A single contact angle, fitted to all pairs, does better, at 0.60. Pairs that reacted in the laboratory were left out, though some are allowed here, such as Ti on MgO. The angle was not scored, and the height and the barrier are unchecked. Three pairs that were found later, on Y₂O₃ and BaTiO₃, were missed by 0.4 to 0.6 J/m², and leave those figures nearly as they are. Only 16 of the listed crystals were compared, so the rest are unchecked, as are films of Sb, Bi and compounds.", "properties": {"work of adhesion": {"bar": "missed, with an error in a change of 0.73 J/m² where at most 0.45 was allowed, and 73% of signs right where 80% were needed", "least_change_taken_as_resolved": "0.8 J/m²"}}, "failed": {"a work of adhesion's change between two substrates": "an error in a change of 0.68 J/m², against a bar of 0.45 and 0.60 for predicting no change"}}, "warnings": ["A barrier below about 1 eV may be no barrier at all, since r²SCAN's Fermi level stops near its own conduction edge, which lies up to 0.8 eV below HSE06's.", "There is no Hubbard U, and no spin unless the metal is a magnet, so electrons that pass to the oxide's cations are poorly described."], "work_of_adhesion_J_per_m2": 0.48, "work_to_part_J_per_m2": 0.48, "work_to_part_before_sides_relax_J_per_m2": 0.56, "work_to_part_by_PET_MAD_J_per_m2": 0.32, "given_back_as_sides_relax_J_per_m2": {"film": 0.04, "ceramic": 0.04}, "contact_angle_degrees": 94, "metal_surface_energy_J_per_m2": 0.52, "ceramic_surface_energy_mean_of_both_faces_J_per_m2": 0.79, "first_layer_above_highest_ceramic_atom_angstrom": 2.4, "first_layer_to_nearest_ceramic_atom": {"In–O": {"least_angstrom": 2.34, "mean_angstrom": 3.16, "film_atoms": 14, "film_atoms_near_the_least": 6, "near_means_within_angstrom": 0.35}, "In–Y": {"least_angstrom": 4.09, "mean_angstrom": 4.19, "film_atoms": 14, "film_atoms_near_the_least": 13, "near_means_within_angstrom": 0.35}, "In–V": {"least_angstrom": 3.81, "mean_angstrom": 4.08, "film_atoms": 14, "film_atoms_near_the_least": 6, "near_means_within_angstrom": 0.35}}, "in_the_top_angstrom_of_a_cell_of_the_bare_face": "2 O", "area_angstrom2": 133.7, "film_principal_strains": [0.0534, -0.0457], "angle_as_laid_between_film_shortest_in_plane_bond_and_face_shortest_repeat_degrees": 0.0, "k_mesh": [4, 1, 1], "electron_barrier_with_HSE06_edges_eV": 0.26, "ceramic_HSE06_gap_on_its_mesh_eV": 4.5, "barrier_range_over_the_middle_atoms_eV": 0.13, "barrier_definition": "The bulk's HSE06 conduction edge, lined up on the electrostatic potential at the slab's middle atoms, less the slab's r²SCAN+rVV10 Fermi level. The range is the span of those atoms' line-ups. That span is between single sites of a thin, relaxed slab, and isn't the mean's error. In 173 test designs the innermost atoms alone moved the mean by at most about 0.25 eV.", "bulk_HSE06_and_r2SCAN_edges_seconds_on_16_CPUs": 278, "crystals": ["YVO₄ is indexed in I41/amd, with a = 7.105 Å, c = 6.272 Å, as DFT relaxed it. It started from the Crystallography Open Database's entry 9009764, which PET-MAD relaxed first."], "structure_relaxed_by_PET_MAD": {"cell_angstrom": [[6.272, 0.0, 0.0], [0.0, 21.314, 0.0], [0.0, 0.0, 31.296]], "elements": ["O", "O", "O", "O", "O", "O", "Y", "Y", "Y", "Y", "Y", "Y", "V", "V", "V", "O", "O", "O", "V", "V", "V", "O", "O", "O", "O", "O", "O", "O", "O", "O", "O", "O", "O", "O", "O", "O", "O", "O", "O", "O", "O", "O", "Y", "Y", "Y", "Y", "Y", "Y", "V", "V", "V", "V", "V", "V", "O", "O", "O", "O", "O", "O", "O", "O", "O", "O", "O", "O", "O", "O", "O", "O", "O", "O", "O", "O", "O", "O", "O", "O", "Y", "Y", "Y", "Y", "Y", "Y", "V", "V", "V", "V", "V", "V", "O", "O", "O", "O", "O", "O", "O", "O", "O", "O", "O", "O", "O", "O", "O", "O", "O", "O", "In", "In", "In", "In", "In", "In", "In", "In", "In", "In", "In", "In", "In", "In", "In", "In", "In", "In", "In", "In", "In", "In", "In", "In", "In", "In", "In", "In", "In", "In", "In", "In", "In", "In", "In", "In", "In", "In", "In", "In", "In", "In", "In", "In", "In", "In", "In", "In", "In", "In", "In", "In", "In", "In", "In", "In"], "positions_angstrom": [[4.305, 0.005, 5.5], [4.305, 7.109, 5.5], [4.305, 14.214, 5.5], [3.535, 3.553, 5.5], [3.535, 10.658, 5.5], [3.535, 17.762, 5.5], [1.607, 3.552, 6.821], [1.607, 10.657, 6.821], [1.607, 17.761, 6.821], [6.233, 0.001, 6.82], [6.233, 7.105, 6.82], [6.233, 14.21, 6.82], [3.151, 0.001, 6.69], [3.151, 7.105, 6.69], [3.151, 14.21, 6.69], [2.008, 5.805, 6.63], [2.008, 12.909, 6.63], [2.008, 20.014, 6.63], [4.69, 3.554, 6.689], [4.69, 10.659, 6.689], [4.69, 17.763, 6.689], [2.007, 1.301, 6.636], [2.007, 8.405, 6.636], [2.007, 15.51, 6.636], [5.834, 2.254, 6.631], [5.834, 9.358, 6.631], [5.834, 16.463, 6.631], [5.833, 4.854, 6.63], [5.833, 11.959, 6.63], [5.833, 19.064, 6.63], [4.208, 21.311, 8.069], [4.208, 7.101, 8.069], [4.208, 14.206, 8.069], [3.634, 3.553, 8.068], [3.634, 10.658, 8.068], [3.634, 17.763, 8.068], [0.472, 21.313, 9.008], [0.472, 7.104, 9.008], [0.472, 14.209, 9.008], [1.096, 3.552, 9.008], [1.096, 10.657, 9.008], [1.096, 17.762, 9.008], [4.704, 0.0, 10.316], [4.704, 7.105, 10.316], [4.704, 14.209, 10.316], [3.136, 3.552, 10.316], [3.136, 10.657, 10.316], [3.136, 17.762, 10.316], [0.0, 3.552, 10.316], [0.0, 10.657, 10.316], [0.0, 17.762, 10.316], [1.568, 0.0, 10.316], [1.568, 7.105, 10.316], [1.568, 14.209, 10.316], [5.182, 4.863, 10.316], [5.182, 11.968, 10.316], [5.182, 19.073, 10.316], [2.658, 5.794, 10.316], [2.658, 12.898, 10.316], [2.658, 20.003, 10.316], [5.182, 2.241, 10.316], [5.182, 9.346, 10.316], [5.182, 16.451, 10.316], [2.658, 1.311, 10.316], [2.658, 8.416, 10.316], [2.658, 15.52, 10.316], [1.102, 3.552, 11.652], [1.103, 10.654, 11.652], [1.102, 17.766, 11.654], [0.464, -0.003, 11.653], [0.465, 7.106, 11.652], [0.466, 14.208, 11.652], [3.638, 3.543, 12.61], [3.646, 10.652, 12.622], [3.64, 17.777, 12.622], [4.193, 21.293, 12.622], [4.193, 7.102, 12.62], [4.199, 14.209, 12.611], [1.576, 3.556, 13.808], [1.577, 10.652, 13.808], [1.583, 17.759, 13.808], [6.253, 21.313, 13.804], [6.266, 7.105, 13.809], [6.262, 14.201, 13.811], [3.138, 21.32, 13.969], [3.146, 7.102, 13.969], [3.142, 14.201, 13.953], [4.697, 3.557, 13.95], [4.696, 10.652, 13.969], [4.698, 17.753, 13.966], [2.012, 1.305, 13.982], [2.025, 8.407, 13.998], [2.019, 15.506, 13.997], [5.821, 2.253, 14.007], [5.821, 9.349, 14.003], [5.824, 16.454, 13.982], [2.02, 5.802, 14.007], [2.022, 12.897, 13.981], [2.018, 20.01, 14.041], [5.818, 4.861, 13.971], [5.818, 11.956, 14.004], [5.818, 19.066, 14.034], [4.301, 0.064, 15.214], [4.321, 7.099, 15.212], [4.306, 14.192, 15.203], [3.534, 3.572, 15.2], [3.527, 10.648, 15.215], [3.541, 17.7, 15.216], [3.495, 10.435, 17.561], [6.582, 10.383, 17.701], [4.362, 13.724, 17.516], [3.532, 16.84, 17.463], [1.268, 13.312, 17.564], [6.715, 16.331, 17.605], [5.721, 19.339, 17.813], [4.444, 22.236, 17.438], [2.486, 19.771, 17.925], [7.506, 22.752, 17.68], [6.598, 25.812, 17.627], [4.421, 28.488, 17.542], [3.485, 25.282, 17.524], [7.604, 28.766, 17.695], [1.942, 11.745, 20.37], [5.061, 11.79, 20.358], [3.924, 14.862, 20.467], [2.56, 17.848, 20.479], [7.081, 14.778, 20.385], [5.714, 17.751, 20.489], [4.342, 20.864, 20.484], [3.11, 23.921, 20.452], [7.433, 20.997, 20.48], [6.225, 24.041, 20.358], [4.636, 26.968, 20.433], [3.42, 30.028, 20.436], [7.793, 27.014, 20.384], [6.541, 30.075, 20.43], [1.987, 9.884, 23.096], [5.123, 9.884, 23.096], [3.779, 12.928, 23.096], [2.435, 15.973, 23.096], [6.915, 12.928, 23.096], [5.571, 15.973, 23.096], [4.227, 19.018, 23.096], [2.883, 22.063, 23.096], [7.363, 19.018, 23.096], [6.019, 22.063, 23.096], [4.675, 25.108, 23.096], [3.331, 28.152, 23.096], [7.811, 25.108, 23.096], [6.467, 28.152, 23.096], [3.644, 11.096, 25.796], [6.78, 11.096, 25.796], [5.436, 14.14, 25.796], [4.092, 17.185, 25.796], [2.3, 14.14, 25.796], [7.228, 17.185, 25.796], [5.884, 20.23, 25.796], [4.54, 23.275, 25.796], [2.748, 20.23, 25.796], [7.676, 23.275, 25.796], [6.332, 26.32, 25.796], [4.988, 29.365, 25.796], [3.196, 26.32, 25.796], [8.124, 29.365, 25.796]]}, "structure_relaxed_by_DFT": {"cell_angstrom": [[6.272, 0.0, 0.0], [0.0, 21.314, 0.0], [0.0, 0.0, 31.296]], "elements": ["O", "O", "O", "O", "O", "O", "Y", "Y", "Y", "Y", "Y", "Y", "V", "V", "V", "O", "O", "O", "V", "V", "V", "O", "O", "O", "O", "O", "O", "O", "O", "O", "O", "O", "O", "O", "O", "O", "O", "O", "O", "O", "O", "O", "Y", "Y", "Y", "Y", "Y", "Y", "V", "V", "V", "V", "V", "V", "O", "O", "O", "O", "O", "O", "O", "O", "O", "O", "O", "O", "O", "O", "O", "O", "O", "O", "O", "O", "O", "O", "O", "O", "Y", "Y", "Y", "Y", "Y", "Y", "V", "V", "V", "V", "V", "V", "O", "O", "O", "O", "O", "O", "O", "O", "O", "O", "O", "O", "O", "O", "O", "O", "O", "O", "In", "In", "In", "In", "In", "In", "In", "In", "In", "In", "In", "In", "In", "In", "In", "In", "In", "In", "In", "In", "In", "In", "In", "In", "In", "In", "In", "In", "In", "In", "In", "In", "In", "In", "In", "In", "In", "In", "In", "In", "In", "In", "In", "In", "In", "In", "In", "In", "In", "In", "In", "In", "In", "In", "In", "In"], "positions_angstrom": [[4.305, 0.005, 5.5], [4.305, 7.109, 5.5], [4.305, 14.214, 5.5], [3.535, 3.553, 5.5], [3.535, 10.658, 5.5], [3.535, 17.762, 5.5], [1.607, 3.552, 6.821], [1.607, 10.657, 6.821], [1.607, 17.761, 6.821], [6.233, 0.001, 6.82], [6.233, 7.105, 6.82], [6.233, 14.21, 6.82], [3.151, 0.001, 6.69], [3.151, 7.105, 6.69], [3.151, 14.21, 6.69], [2.008, 5.805, 6.63], [2.008, 12.909, 6.63], [2.008, 20.014, 6.63], [4.69, 3.554, 6.689], [4.69, 10.659, 6.689], [4.69, 17.763, 6.689], [2.007, 1.301, 6.636], [2.007, 8.405, 6.636], [2.007, 15.51, 6.636], [5.834, 2.254, 6.631], [5.834, 9.358, 6.631], [5.834, 16.463, 6.631], [5.833, 4.854, 6.63], [5.833, 11.959, 6.63], [5.833, 19.064, 6.63], [4.208, 21.311, 8.069], [4.208, 7.101, 8.069], [4.208, 14.206, 8.069], [3.634, 3.553, 8.068], [3.634, 10.658, 8.068], [3.634, 17.763, 8.068], [0.472, 21.313, 9.008], [0.472, 7.104, 9.008], [0.472, 14.209, 9.008], [1.096, 3.552, 9.008], [1.096, 10.657, 9.008], [1.096, 17.762, 9.008], [4.704, 0.0, 10.316], [4.704, 7.105, 10.316], [4.704, 14.209, 10.316], [3.136, 3.552, 10.316], [3.136, 10.657, 10.316], [3.136, 17.762, 10.316], [0.0, 3.552, 10.316], [0.0, 10.657, 10.316], [0.0, 17.762, 10.316], [1.568, 0.0, 10.316], [1.568, 7.105, 10.316], [1.568, 14.209, 10.316], [5.182, 4.863, 10.316], [5.182, 11.968, 10.316], [5.182, 19.073, 10.316], [2.658, 5.794, 10.316], [2.658, 12.898, 10.316], [2.658, 20.003, 10.316], [5.182, 2.241, 10.316], [5.182, 9.346, 10.316], [5.182, 16.451, 10.316], [2.658, 1.311, 10.316], [2.658, 8.416, 10.316], [2.658, 15.52, 10.316], [1.102, 3.554, 11.634], [1.1, 10.656, 11.635], [1.097, 17.766, 11.639], [0.468, -0.005, 11.638], [0.465, 7.104, 11.634], [0.466, 14.206, 11.634], [3.629, 3.548, 12.56], [3.628, 10.653, 12.564], [3.62, 17.781, 12.571], [4.211, 21.286, 12.565], [4.206, 7.1, 12.561], [4.209, 14.204, 12.558], [1.573, 3.552, 13.812], [1.569, 10.65, 13.816], [1.575, 17.753, 13.825], [6.258, 21.311, 13.817], [6.266, 7.102, 13.811], [6.262, 14.201, 13.81], [3.145, 21.315, 13.913], [3.151, 7.1, 13.915], [3.146, 14.2, 13.907], [4.688, 3.553, 13.912], [4.683, 10.65, 13.918], [4.686, 17.751, 13.919], [2.016, 1.304, 13.928], [2.024, 8.407, 13.958], [2.019, 15.506, 13.953], [5.817, 2.247, 13.965], [5.812, 9.344, 13.959], [5.817, 16.447, 13.93], [2.022, 5.795, 13.962], [2.019, 12.893, 13.953], [2.023, 20.001, 14.009], [5.815, 4.859, 13.954], [5.809, 11.957, 13.964], [5.808, 19.066, 14.007], [4.298, 0.072, 15.162], [4.324, 7.098, 15.154], [4.309, 14.193, 15.154], [3.523, 3.558, 15.156], [3.514, 10.644, 15.16], [3.54, 17.68, 15.172], [3.442, 10.366, 17.505], [6.51, 10.36, 17.672], [4.414, 13.563, 17.448], [3.612, 16.707, 17.418], [1.318, 13.303, 17.614], [6.758, 16.374, 17.556], [5.801, 19.457, 17.689], [4.369, 22.303, 17.379], [2.616, 19.662, 17.804], [7.462, 22.618, 17.624], [6.56, 25.733, 17.702], [4.444, 28.486, 17.493], [3.449, 25.344, 17.49], [7.64, 28.725, 17.672], [2.074, 11.747, 20.306], [5.165, 11.737, 20.303], [4.034, 14.805, 20.35], [2.635, 17.786, 20.34], [7.162, 14.832, 20.33], [5.734, 17.808, 20.332], [4.407, 20.904, 20.352], [3.074, 23.936, 20.326], [7.516, 20.871, 20.36], [6.164, 23.938, 20.3], [4.826, 26.983, 20.36], [3.48, 30.022, 20.352], [8.014, 26.961, 20.324], [6.578, 30.024, 20.366], [1.95, 9.924, 22.885], [5.086, 9.924, 22.885], [3.742, 12.969, 22.885], [2.398, 16.014, 22.885], [6.878, 12.969, 22.885], [5.534, 16.014, 22.885], [4.19, 19.059, 22.885], [2.846, 22.104, 22.885], [7.326, 19.059, 22.885], [5.982, 22.104, 22.885], [4.638, 25.149, 22.885], [3.294, 28.193, 22.885], [7.774, 25.149, 22.885], [6.43, 28.193, 22.885], [3.608, 11.136, 25.584], [6.744, 11.136, 25.584], [5.4, 14.181, 25.584], [4.056, 17.226, 25.584], [2.264, 14.181, 25.584], [7.192, 17.226, 25.584], [5.848, 20.271, 25.584], [4.504, 23.316, 25.584], [2.712, 20.271, 25.584], [7.64, 23.316, 25.584], [6.296, 26.361, 25.584], [4.952, 29.406, 25.584], [3.16, 26.361, 25.584], [8.088, 29.406, 25.584]]}, "run_times": ["search of a film's placings with PET-MAD (164 atoms): 255 s on 16 vCPUs (AMD EPYC).", "r²SCAN+rVV10 relaxation of a slab, 5 runs (56 to 164 atoms): 58 to 365 s each on 16 vCPUs (AMD EPYC, Intel Xeon).", "r²SCAN+rVV10 levels of a slab (164 atoms): 141 s on 16 vCPUs (Intel Xeon)."]}